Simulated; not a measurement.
{"formula": "Cs2H2SiP4O14", "space_group": "P-1", "property": "band gap", "method": {"name": "HSE06, without phonons or spin–orbit coupling, but for the values that name the coupling", "program": "dft"}, "notes": ["Coordinates of k are in the reciprocal axes of the conventional cell."], "values": {"band_gap_eV": 7.13, "gap_type": "direct", "valence_top_at": "Γ", "conduction_bottom_at": "Γ", "least_direct_gap_eV": 7.13, "band_gap_with_spin_orbit_eV": 7.13}, "structure": {"cell": {"a": 9.153, "b": 9.254, "c": 9.542, "alpha": 94.78, "beta": 111.03, "gamma": 112.84}, "sites": [["Cs", "2i", 0.2876, 0.2595, 0.4631], ["Cs", "2i", 0.3072, 0.6716, 0.7814], ["H", "2i", 0.0221, 0.753, 0.3706], ["H", "2i", 0.4229, 0.0674, 0.8131], ["Si", "1a", 0, 0, 0], ["Si", "1c", 0, 0.5, 0], ["P", "2i", 0.1909, 0.1223, 0.8007], ["P", "2i", 0.2061, 0.6525, 0.3527], ["P", "2i", 0.2562, 0.8588, 0.1422], ["P", "2i", 0.2601, 0.3557, 0.0635], ["O", "2i", 0.0673, 0.1464, 0.6644], ["O", "2i", 0.0823, 0.6828, 0.4153], ["O", "2i", 0.0973, 0.517, 0.201], ["O", "2i", 0.1051, 0.9942, 0.8757], ["O", "2i", 0.1395, 0.4238, 0.9664], ["O", "2i", 0.1397, 0.9408, 0.1403], ["O", "2i", 0.1501, 0.2029, 0.1003], ["O", "2i", 0.1548, 0.6963, 0.0195], ["O", "2i", 0.3041, 0.8161, 0.3082], ["O", "2i", 0.3121, 0.0781, 0.7482], ["O", "2i", 0.3154, 0.2869, 0.9375], ["O", "2i", 0.3347, 0.6205, 0.4749], ["O", "2i", 0.4224, 0.4698, 0.1988], ["O", "2i", 0.4225, 0.964, 0.1335]], "relaxed_in": "r²SCAN", "starting_structure": "a measured one from the Crystallography Open Database"}, "ground_state": {"method": "r²SCAN", "program": "dft", "energy_above_hull_meV_per_atom": 0, "band_gap_eV": 6.04, "magnetic_order": "none"}, "notes_on_the_results": {"notes": ["The valence bands are as high at the zone-boundary point k = (0, 0, 0.5), to within 0.01 eV.", "Spin–orbit coupling doesn't change the gap in r²SCAN on this structure, and so is taken not to change HSE06's."], "on_the_method": {"known_error": "In our tests on 19 crystals other than halides to which it gave over 6 eV, HSE06 missed the measured gap, mostly an edge of absorption, by 0.65 eV on average, and was usually too narrow."}}, "run_times": {"this_property": ["HSE06 single point with band energies (46 atoms, 8 k-points, bands at 4 k-points): 35 s on 32 vCPUs (AMD EPYC).", "r²SCAN+SOC single point with band energies (46 atoms, 3×3×3 k-mesh, with a search for the band edges over many further k-points): 70 s on 16 vCPUs (AMD EPYC).", "Together these used 37 vCPU-minutes.", "Of these, the runs added for a study of the band edges with spin–orbit coupling (methods run: r²SCAN+SOC) used 19 vCPU-minutes.", "A calculation may also rest on runs that weren't added for it."]}}